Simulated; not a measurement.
{"property": "migration barrier of a dopant or an impurity", "host": "HfZrO4", "host_structure": "ordered ferroelectric", "guest": "Cr", "defect": "interstitial Cr", "charge": 0, "unpaired_electrons": 2, "choice_of_charge": "A rough first look in r²SCAN tried the charges +3, +2, +1 and 0. This one was taken as the lowest of those over part of the gap. It needn't be the stable one at a given Fermi level.", "definition": "The highest point of the lowest path that was found on which the guest can travel without end in at least one direction, counted from the defect's lowest form (a form is a relaxed local minimum), at a fixed charge and spin. As for diffusion in equilibrium, the path needn't pass through that form, though a guest that starts there has to get out of it first. The guest may take a host atom's site while that atom stays beside it (within 3.3 Å for the lowest form, unless the path has a lower one, and about 4.7 Å on the way, or 0.3 Å more in the larger cell). It leaves out the energy to form the defect, and any trapping at others.", "method": "Plane-wave PAW DFT in our DFT code, on the host's r²SCAN lattice, with the supercell fixed and all atoms free. Forms were relaxed from many starts and joined by climbing-image elastic bands, in r²SCAN at 420 eV, in 96 sites with one mean-value k-point. The search then went on from its low forms and hops in 240 sites with the Γ point. In all it took 420 relaxations and 324 bands in r²SCAN. r²SCAN's barrier is from single points on the deciding structures, at 520 eV with one mean-value k-point. HSE06's adds to each of those the change from r²SCAN to HSE06 in the 96-site cell, where both relaxed the forms and the bands. HSE06 had no search of its own. The number of unpaired electrons was held, and a path on which it changes could be lower. There is no zero-point, thermal, spin–orbit or added dispersion term.", "known_errors": "Against measured barriers of interstitials, r²SCAN missed 13 in covalent semiconductors, mostly silicon, by 0.11 eV on average (at worst 0.75 too low); 5 of H, Li and He in TiO₂, SnO₂ and In₂O₃ by 0.42 eV on average (at worst 1.15 too low); and 10 loosely measured ones, most in nitrides, by 0.43 eV on average (at worst 1.15 too low). HSE06 did about as well. None was of a halogen or in HfO₂, ZrO₂ or Al₂O₃, and a measured barrier can include trapping or be along a harder direction. The search can miss a lower form or path. A second one, with other random starts and twice the effort, moved 3 of 97 barriers by over 0.1 eV. VASP, on the same structures, came within 0.02 eV of 18 r²SCAN barriers of closed-shell defects in hosts with a gap, on average, and 0.11 at worst.", "doubts": ["Some of these results are doubtful; see the notes after them."], "migration_barrier_eV": {"r2SCAN": 2.47, "HSE06": 2.25}, "r2SCAN_barrier_is_for_travel": "along [1 0 0]", "directions": {"about": "These are r²SCAN's as relaxed, and those by extent count from form A. Directions and planes are in the conventional cell, and stand for their equivalents, which together may span more dimensions than one path does. All but the lowest had a lighter search, and so are upper bounds.", "r2SCAN_barriers_by_extent_of_travel_eV": {"along [1 0 0]": 2.47, "within the (0 1 0) plane": 2.57, "in all three dimensions": 3.56}}, "path": {"about": "Structures and energies here are r²SCAN's as relaxed, before the final single points, and energies count from form A. A letter stands for all of a form's copies by symmetry, and a hop may be taken either way. Up to five of the lowest forms are listed, with those on the path. Other atoms than those named may lie well off their sites.", "forms": {"A": {"r2SCAN_energy_eV": 0.0, "is": "Cr between the sites. Nearest to the guest are 5 O at 1.94 to 2.08 Å."}, "B": {"r2SCAN_energy_eV": 0.19, "is": "Cr between the sites. Nearest to the guest are 5 O at 1.95 to 2.11 Å."}, "C": {"r2SCAN_energy_eV": 0.74, "is": "Cr between the sites. Nearest to the guest are 5 O at 1.94 to 2.17 Å."}, "D": {"r2SCAN_energy_eV": 0.77, "is": "Cr between the sites. Nearest to the guest are 5 O at 1.95 to 2.16 Å."}, "E": {"r2SCAN_energy_eV": 0.86, "is": "Cr between the sites. Nearest to the guest are 5 O at 1.96 to 2.11 Å."}}, "hops": [{"hop": 1, "between": ["A", "B"], "largest_moves": "Cr by 3.0 Å", "r2SCAN_energies_along_it_eV": [0.0, 0.63, 2.04, 2.47, 2.08, 1.58, 0.52, 0.19], "is_the_highest": true, "its_moments_or_occupations_change_on_the_way": true}, {"hop": 2, "between": ["A", "B"], "largest_moves": "Cr by 2.9 Å", "r2SCAN_energies_along_it_eV": [0.0, 0.53, 1.8, 2.35, 1.92, 1.48, 0.57, 0.19]}], "a_sequence_of_hops_that_repeats": [1, 2], "at_the_highest_saddle": "Nearest to the guest are 3 O at 1.90 to 2.04 Å and 1 Zr at 2.37 Å."}, "other_spins_with_energies_over_this_lowest_form": [{"unpaired_electrons": 0, "is_a_closed_shell": true, "lowest_form_eV": {"r2SCAN_in_the_smaller_cell": 0.2}, "top_of_its_path_eV": {"r2SCAN_in_the_smaller_cell": 3.09}}, {"unpaired_electrons": 4, "lowest_form_eV": {"r2SCAN": 0.67, "HSE06": 0.51}, "top_of_its_path_eV": {"r2SCAN": 1.94, "HSE06": 1.79}}], "r2SCAN_as_relaxed_by_sites_in_the_supercell_eV": {"96": 2.43, "240": 2.47, "96, for the larger cell's form and saddle": 2.47}, "structures": {"about": "The cells are the host's r²SCAN ones. The atoms are those within 4.5 Å of the guest, in Å from it, as r²SCAN relaxed them. The saddle needn't lie beside the lowest form.", "space_group": "Pc (7)", "conventional_cell_ang": [[5.079, 0.0, 0.0], [0.0, 5.051, 0.0], [-0.016, 0.0, 5.266]], "supercell_ang": [[10.173, -10.103, -5.266], [-10.173, -10.103, 5.266], [-5.046, -10.103, -10.531]], "lowest_form": ["Cr 0.00 0.00 0.00", "O -1.11 0.80 1.38", "O 1.13 -1.39 -0.86", "O -1.41 -1.32 -0.59", "O 1.59 1.25 -0.11", "O -0.88 1.32 -1.34", "Zr -0.11 -0.40 -2.42", "Zr -0.18 2.48 0.44", "Hf 2.45 -0.45 0.82", "Zr -0.12 -2.78 0.44", "O 1.18 -1.88 1.88", "Hf -2.80 -0.38 0.79", "O -1.45 -1.72 2.00", "Zr -0.13 -0.38 3.03", "O 1.69 0.61 2.53", "O 1.70 0.64 -2.82", "O -3.46 1.28 -0.17", "Hf 2.37 2.32 -1.87", "O 1.14 3.32 1.84", "O 1.12 3.72 -0.82", "O 3.67 -1.40 -0.62", "Hf -2.70 2.30 -1.87", "O -1.44 -1.80 -3.32", "O -0.88 -3.72 -1.36", "O -1.47 3.74 -0.66", "Hf 2.40 -2.75 -1.89", "O 1.18 -1.78 -3.53", "O 1.68 -3.78 -0.15", "O -1.45 3.38 2.04", "O -0.94 0.65 -4.06", "O -0.88 1.32 3.92", "Hf -2.69 -2.74 -1.87", "O -3.96 -1.38 -0.82", "O -3.50 0.64 2.51", "O -3.41 0.63 -2.79", "O 4.22 0.62 1.29"], "highest_saddle": ["Cr 0.00 0.00 0.00", "O -0.29 -1.80 -0.54", "O 0.75 1.55 0.81", "O 0.59 0.58 -1.87", "Zr -1.53 -0.46 -1.75", "Hf 1.47 -0.35 1.87", "O -1.94 1.35 -0.65", "O 2.43 -1.41 0.17", "O -1.95 0.60 1.97", "Hf 1.28 2.40 -1.13", "O -2.62 -1.38 0.07", "Zr -1.30 2.38 1.19", "Zr -1.22 -2.72 1.13", "O 0.07 -1.84 2.66", "Hf 1.32 -2.85 -1.17", "O -0.10 -1.63 -2.97", "O 3.09 1.34 -0.61", "O 0.53 0.66 3.37", "O -0.02 3.73 -0.08", "O 0.59 -3.78 0.63", "O 3.30 0.60 2.07", "O 2.47 -1.75 -2.52", "Zr 3.75 -0.38 -1.44", "Zr -1.29 -0.40 3.80", "Hf 1.27 -0.39 -3.82", "O -2.11 0.62 -3.40", "Hf -3.82 -0.40 1.48", "O -2.55 -1.74 2.72", "O -0.04 3.33 2.60", "O -2.69 -1.93 -2.66", "O 0.00 3.28 -2.71", "O 2.62 -1.80 2.86", "O -2.12 -3.82 -0.59"]}, "notes_on_the_results": {"doubts": ["If the spin changes on the way, to 4 unpaired electrons, the barrier in r²SCAN could be as low as 1.94 eV. The crossing between the spins wasn't calculated.", "If the spin changes on the way, to 4 unpaired electrons, the barrier in HSE06 could be as low as 1.79 eV. The crossing between the spins wasn't calculated."]}, "warnings_in_any_run_including_those_set_aside": {"cutoff_below_recommended": "The cutoff of 420 eV is below the recommended 500 eV.", "changed_orbitals": "An atom's p, d or f electrons moved to other orbitals or atoms between two SCF runs.", "changed_spin": "The magnetic moment of an atom or the cell changed by 0.6 Bohr magnetons between two SCF runs.", "neb_electronic_states": "The barrier may be based on energies from two different electronic states.", "neb_end_point": "The first end point is at least 0.212 eV higher than another geometry on the same side of the energy maximum, so the barrier from this end point is underestimated.", "barrier_in_doubt": "The path is highest at an end point, so it has no barrier, to the accuracy of force_tolerance.", "band_order_not_read": "Two electronic states cross at the path's highest point."}, "run_times": ["a first look at one charge, with several r²SCAN relaxations side by side, in our DFT code (97 atoms): 1,002 s on 16 vCPUs (AMD EPYC).", "a stretch of the search, which is many r²SCAN relaxations and elastic bands, in our DFT code, 26 runs (97 to 241 atoms): 1,181 to 7,653 s each on 16 vCPUs (AMD EPYC).", "r²SCAN single point, in our DFT code, 12 runs (97 atoms): 16 to 57 s each on 16 vCPUs (AMD EPYC).", "r²SCAN single point, at the higher cutoff and on the finer mesh, in our DFT code, 10 runs (241 atoms): 206 to 270 s each on 16 vCPUs (AMD EPYC).", "relaxations in r²SCAN and then in HSE06, in our DFT code, 3 runs (97 atoms): 381 to 522 s each on 16 vCPUs (AMD EPYC).", "elastic bands in r²SCAN and then in HSE06, with their ends' relaxations, in our DFT code, 7 runs (97 atoms): 1,607 to 3,560 s each on 16 vCPUs (AMD EPYC).", "elastic bands in r²SCAN and then in HSE06, with their ends' relaxations, in our DFT code, 4 runs (97 atoms): 2,248 to 3,146 s each on 32 vCPUs (AMD EPYC).", "HSE06 single point, in our DFT code, 2 runs (97 atoms): 237 to 238 s each on 16 vCPUs (AMD EPYC)."]}